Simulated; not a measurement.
{"formula": "FeCoNiIr", "space_group": "Pmmm", "property": "electric field gradients and quadrupole couplings", "method": {"name": "r²SCAN", "program": "our DFT code", "known_error": "These runs use our DFT code's usual PAW data, as the ground state did."}, "notes": ["The gradients are for atoms at rest. Vzz is the tensor's principal value of largest size. A coupling is the size of eQVzz/h, for the isotope's tabulated quadrupole moment Q (Stone, IAEA, INDC(NDS)-0833, 2021).", "Spin–orbit coupling is left out, which can move the gradients at and beside Ir. In our tests it moved some heavy elements' by next to nothing, and Bi's in Bi₂Se₃ by over half.", "The gradients are those of the magnetic state, whose order, uneven filling of the orbitals or slight distortion can give a site a gradient or an asymmetry that the structure's symmetry forbids. Where it makes a site's atoms differ, the largest is given. An NQR line leaves out the hyperfine field of that order, which would split it.", "The remaining notes are on the crystal's structure and ground state.", "r²SCAN puts the magnetic metals Cr, Fe and Co too low in energy beside many of their compounds, so one that has been made can seem unstable, most of all where that element is among its competing phases.", "r²SCAN can give a metal moments that are too large, or that the real one lacks, and can choose the wrong order."], "caution": "Some of these results are doubtful; see the notes after them.", "values": {"sites": {"Fe": {"Vzz_1e21_V_per_m2": 2.79, "asymmetry": 0.4}, "Co": {"Vzz_1e21_V_per_m2": -1.46, "asymmetry": 0.62, "isotope": "59Co", "quadrupole_coupling_size_MHz": 14.8, "highest_NQR_line_MHz": 3.04}, "Ni": {"Vzz_1e21_V_per_m2": -1.33, "asymmetry": 0.01, "isotope": "61Ni", "quadrupole_coupling_size_MHz": 5.21, "highest_NQR_line_MHz": 2.61}, "Ir": {"Vzz_1e21_V_per_m2": 3.89, "asymmetry": 0.47, "Vzz_axis": "along a", "isotope": "191Ir", "quadrupole_coupling_size_MHz": 76.8, "highest_NQR_line_MHz": 39.8}}}, "structure": {"cell": {"a": 3.565, "b": 3.703, "c": 3.661}, "sites": [["Fe", "1a", 0, 0, 0], ["Co", "1f", 0.5, 0.5, 0], ["Ni", "1d", 0.5, 0, 0.5], ["Ir", "1g", 0, 0.5, 0.5]], "relaxed_in": "r²SCAN", "starting_structure": "a calculated one from the Alexandria database"}, "ground_state": {"method": "r²SCAN", "program": "our DFT code", "energy_above_hull_meV_per_atom": 45, "magnetic_order": "ferromagnetic"}, "notes_on_the_results": {"notes": ["By Löwdin's projections in our DFT code, Ir's d orbitals hold 8.17 electrons, and dxy + dx²−y² − (dxz + dyz)/2 − dz² is +0.03, with z along the axis of Vzz. These counts move charge from anions to cations, so they compare only between sites with like neighbours, and to about 0.03 electron. A positive imbalance makes Vzz more positive, but uneven p orbitals, which aren't counted, often outweigh it.", "The gradient at Ir is less sure than the known error says.", "The gradient at Ni is less sure than the known error says. In our repeats of gradients over 0.3 × 10²¹ V/m² that passed our other checks, our DFT code's and VASP's sizes differed by over a quarter at 17 of 48 sites of Ni, against 4% of the sites of most other elements.", "At Fe, Co and Ni, a coarser mesh of k-points may change the gradient by up to a quarter, or by 0.04 × 10²¹ V/m² where it is small."]}, "run_times": {"this_property": ["Our DFT code, r²SCAN single point with electric field gradients (4 atoms, 20,328 k-points, spin-polarised): 3.3 min on 16 vCPUs (Intel Xeon).", "Our DFT code, r²SCAN single point with electric field gradients on a coarser k-mesh as a check (4 atoms, 7,744 k-points, spin-polarised): 42 s on 16 vCPUs (Intel Xeon).", "Our DFT code, r²SCAN single point (4 atoms, 4,368 k-points, spin-polarised): 54 s on 16 vCPUs (AMD EPYC).", "Together these used 79 vCPU-minutes."]}}